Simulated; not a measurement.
{"material": "amorphous Ta₆₀Ba₂₀La₁₀Si₁₀ oxide", "nominal_atomic_percent": {"Ba": 6.56, "La": 3.28, "O": 67.21, "Si": 3.28, "Ta": 19.67}, "how_its_cells_were_made": "The learned potential PET-MAD-S 1.6 cooled 6 melts of about 98 atoms (starting temperature 3900 to 4500 K) at 86 to 99 K/ps, with its pressure corrected to DFT's, to 45% of their starting temperature, and then to 300 K in a few ps. VASP, in r²SCAN+rVV10 without spin, then relaxed each glass's atoms and volume at 0 K. Springs kept the hot anions from pairing. So fast a quench leaves more disorder than a real glass has, and the composition may really crystallise or unmix.", "cell": "Number 3 of 6. One cell's values scatter about the glass's.", "atoms_in_the_cell": {"Ba": 6, "La": 3, "O": 66, "Si": 4, "Ta": 19}, "structure": {"method": "A learned potential's quench, last relaxed in r²SCAN+rVV10 by our DFT code.", "cubic_cell_side_angstrom": 11.18, "positions_angstrom": {"Ba": [[9.05, 8.27, 3.0], [1.17, 4.25, 6.03], [1.24, 8.36, 10.89], [9.91, 2.73, 9.6], [3.15, 5.06, 10.53], [8.65, 9.5, 10.17]], "La": [[5.11, 3.97, 5.08], [5.73, 10.92, 4.44], [10.17, 0.99, 4.46]], "O": [[3.19, 0.23, 3.89], [7.37, 1.47, 9.11], [4.54, 7.16, 0.94], [0.07, 10.67, 10.11], [2.91, 3.63, 4.08], [4.88, 6.69, 9.46], [8.78, 5.85, 5.93], [9.54, 5.75, 2.41], [0.83, 1.45, 8.37], [4.92, 9.72, 2.64], [9.66, 4.0, 0.69], [7.74, 0.53, 3.6], [3.67, 6.43, 3.47], [6.13, 7.09, 3.23], [3.56, 9.4, 0.37], [9.38, 0.77, 0.18], [9.59, 9.79, 5.13], [2.43, 3.47, 8.65], [7.28, 3.66, 1.66], [6.49, 1.26, 0.86], [2.32, 9.42, 5.5], [5.06, 4.88, 2.04], [5.27, 3.03, 10.79], [0.02, 6.53, 7.22], [9.85, 5.8, 9.69], [5.04, 1.61, 8.27], [9.39, 2.11, 2.42], [0.84, 5.83, 0.57], [8.81, 8.02, 7.62], [1.8, 6.6, 9.14], [1.14, 1.77, 11.03], [4.54, 8.28, 5.09], [0.89, 1.69, 2.32], [2.19, 8.66, 2.94], [7.16, 8.65, 5.12], [3.25, 0.74, 1.48], [6.72, 8.1, 10.68], [4.54, 4.88, 7.29], [7.76, 9.93, 1.42], [8.67, 1.95, 6.28], [3.78, 8.98, 8.97], [9.63, 10.55, 7.81], [4.34, 10.69, 6.35], [5.73, 1.77, 5.63], [1.23, 10.36, 1.31], [6.96, 3.64, 6.85], [7.53, 4.03, 4.14], [2.39, 10.86, 7.77], [10.06, 10.87, 2.4], [0.79, 8.83, 8.16], [5.67, 10.49, 10.16], [9.81, 4.19, 7.42], [4.83, 2.2, 3.03], [1.17, 6.54, 4.64], [7.17, 10.94, 6.7], [3.09, 3.06, 1.2], [10.02, 3.62, 4.44], [3.53, 1.24, 10.19], [7.45, 5.8, 8.34], [5.54, 8.13, 7.38], [3.05, 1.91, 6.47], [0.44, 11.12, 6.2], [1.38, 1.63, 4.69], [2.61, 7.39, 6.77], [9.92, 7.74, 0.55], [6.06, 6.2, 5.72]], "Si": [[2.68, 1.74, 0.31], [4.86, 6.47, 2.36], [5.99, 7.55, 4.83], [1.31, 7.31, 7.82]], "Ta": [[5.52, 3.1, 1.49], [8.93, 3.92, 2.61], [3.23, 10.04, 2.07], [2.83, 1.76, 8.33], [8.14, 0.48, 1.75], [0.35, 10.74, 8.22], [5.71, 6.21, 7.78], [2.64, 2.06, 3.16], [4.98, 8.38, 10.51], [9.36, 6.09, 7.83], [2.54, 7.65, 4.5], [6.85, 1.7, 7.11], [3.85, 9.04, 7.1], [0.02, 0.51, 1.02], [10.24, 5.87, 0.48], [2.28, 0.2, 5.73], [8.62, 3.97, 5.77], [5.74, 1.15, 10.07], [8.49, 9.54, 6.52]]}}, "density": {"method": "The volume that VASP's r²SCAN+rVV10 gave after the learned potential's quench.", "known_error": "It was 4% from the measured density (root mean square) in 45 oxide glasses and dense films.", "g_per_cm3": 6.95}, "thermal_conductivity": {"method": "Calculated by the harmonic theory of Allen and Feldman, in r²SCAN+rVV10 without spin, by our plane-wave PAW DFT code. That relaxed the cell's atoms again at its volume, to 0.003 eV/Å, and found its force constants by perturbation theory, at 500 eV and Γ. They were interpolated to 4×4×4 wavevectors, with the long-ranged forces of the Born charges. A mode's diffusivity sums its couplings to the others by the heat flux, and we gave that sum's delta function a Gaussian's standard deviation of 1.1 meV, which is four spacings of the lower half of the modes. The modes have Bose–Einstein statistics, and the structure is frozen at every temperature. Anharmonicity, the long free paths of sound waves, any electrons' heat and a film's interfaces are left out.", "known_error": "It usually reads low, and it failed its check on films. For about 55 bulk oxide glasses at room temperature, it gave a median 0.8 of the measured value, and 0.65 to 1.1 for eight in ten. About a quarter of those were measured as diffusivities, which we multiplied by our own heat capacities. For 19 oxide and nitride films the median was 0.8 too, but that range was 0.5 to 1.6, and it predicted the changes between one laboratory's films no better than assuming none. In–Zn and In–Ga–Zn oxides read 0.45 to 0.75, and no oxide of Hf or Zr could be checked. Other temperatures are nearly unchecked, and the cold values can be much lower still, as Si₃N₄'s was at 100 K.", "at_300_k_w_per_m_k": 0.624, "along_x_y_and_z_at_300_k_w_per_m_k": [0.571, 0.576, 0.726], "by_temperature_w_per_m_k": {"100 K": 0.335, "150 K": 0.445, "200 K": 0.524, "250 K": 0.582, "300 K": 0.624, "400 K": 0.679, "500 K": 0.71, "600 K": 0.729}}, "dielectric_response": {"method": "Perturbation theory in r²SCAN+rVV10 by our DFT code, on a shifted 2×2×2 mesh, with the ions' part from the harmonic modes at Γ. One soft mode can dominate that part in a cell.", "known_error": "These weren't themselves checked against measurements. In 356 oxide cells both constants were a median 2% above those of a method in VASP, whose static constant erred by about 25% against measured oxides. That one was 1.6 to 1.8 times too high for five of nine films with much La or Zr, and only 0.4 to 0.6 of the four highest measured constants, those of Nb₂O₅, SrTa₂O₆, LaLuO₃ and a bismuth borate.", "electronic_dielectric_constant": 3.9, "static_dielectric_constant": 16.7, "mean_born_charges_e": {"Ba": 2.91, "La": 4.31, "O": -2.29, "Si": 3.62, "Ta": 5.59}}, "run_times": ["r²SCAN+rVV10 relaxation, perturbation theory with a field and Allen–Feldman sums in our DFT code (98 atoms): 576 s on 16 vCPUs (AMD EPYC)."]}